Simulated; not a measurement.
{"formula": "C2H13NO12Se2U", "space_group": "P-1", "property": "orbital make-up of the electronic states", "method": {"name": "r²SCAN+rVV10, with Löwdin's projections of the states", "program": "our DFT code", "known_error": "In our tests on 61 crystals, our DFT code and VASP agreed within 0.05 eV on a centre and 1 point on a share nine times in ten, but another choice of orbitals often changes a share by 10 to 60% of itself, and typically moves a centre by 0.1 eV, or by 0.3 for an early metal's d and 0.7 for a metal's p."}, "notes": ["Our DFT code projects the states on free atoms' orbitals, made orthogonal by Löwdin's method, and our own script averages over energy, so counts and shares are approximate.", "A shell's centre is the mean energy of the middle 80% of its filled states, over all its element's atoms, and its marks are the means around their 10% and 90% points. Its count includes its share of the bonds, so a formally empty shell has one too.", "What a shell has below the lowest energy that is counted, as in the 2s bands of N, O and F, is left out, so its count can be short.", "Energies are from the valence-band top, and states are counted down to −12 eV. A shell may have gaps between its marks, so its centre is a mean and needn't be a level. Weight in a distant band can pull a mark far out, and the centre too.", "In reality the 5f states of U are much changed by spin–orbit coupling and by correlation, which are left out, so their figures are only a rough guide.", "The shares of the highest filled and the lowest empty state are means over any states that are degenerate with them. Those within 0.3 eV can differ, since a flatter band nearby can outweigh that state.", "The rest of the states lies in shells that aren't named, such as most elements' outer s, or in no orbital, as between the atoms. Most metals' empty p shells aren't projected on, so their neighbours' counts and shares take in part of that weight.", "The d shell of U is wide enough to take in part of the neighbours' states, so its weight in the filled states can be too high.", "These states are calculated without spin–orbit coupling, which would split Se 4p.", "The remaining notes are on the crystal's structure and ground state.", "Where empty 5f levels set the gap, that in r²SCAN+rVV10 can be far narrower than a hybrid functional's, and we haven't tested it against measurement.", "With spin–orbit coupling a gap in r²SCAN+rVV10 is usually too narrow, so it needn't be nearer the real one than the gap without."], "caution": "The crystal's structure or ground state is in some doubt; see the notes after the results.", "structure": {"cell": {"a": 7.077, "b": 7.424, "c": 12.287, "alpha": 82.22, "beta": 87.3, "gamma": 80.38}, "sites": [["N", "2i", 0.2088, 0.3755, 0.3887], ["H", "2i", 0.0978, 0.3327, 0.9438], ["H", "2i", 0.0857, 0.3187, 0.4033], ["H", "2i", 0.1564, 0.4556, 0.2221], ["H", "2i", 0.1786, 0.5041, 0.4145], ["H", "2i", 0.1932, 0.5142, 0.9633], ["H", "2i", 0.3125, 0.2439, 0.2534], ["H", "2i", 0.3348, 0.3111, 0.9581], ["H", "2i", 0.3136, 0.2997, 0.4396], ["H", "2i", 0.4094, 0.6278, 0.2679], ["H", "2i", 0.4984, 0.4806, 0.1688], ["H", "2i", 0.4337, 0.5814, 0.6937], ["H", "2i", 0.5116, 0.0397, 0.7914], ["H", "2i", 0.4583, 0.0889, 0.6664], ["U", "2i", 0.0686, 1.0259, 0.7462], ["C", "2i", 0.2763, 0.385, 0.2717], ["C", "2i", 0.4473, 0.484, 0.2536], ["O", "2i", 0.0406, 0.2698, 0.7212], ["O", "2i", 0.1913, -0.0259, 0.3614], ["O", "2i", 0.0942, 0.7822, 0.7736], ["O", "2i", 0.1495, 0.6775, 0.5133], ["O", "2i", 0.141, 0.6762, 0.0272], ["O", "2i", 0.2369, 0.9321, 0.1399], ["O", "2i", 0.1698, 0.0215, 0.9268], ["O", "2i", 0.213, 0.3938, 0.9288], ["O", "2i", 0.1977, 1.0047, 0.5707], ["O", "2i", 0.4179, 0.0298, 0.7382], ["O", "2i", 0.4905, 0.7978, 0.4693], ["O", "2i", 0.4842, 0.7868, -0.0146], ["Se", "2i", 0.2589, 0.8539, 0.482], ["Se", "2i", 0.2607, 0.8508, 0.0208]], "relaxed_in": "r²SCAN+rVV10", "starting_structure": "a measured one from the Crystallography Open Database"}, "values": {"filled_shells": {"N 2p": {"electrons_per_atom": 3.9, "centre_eV": -5.93, "lower_mark_eV": -7.9, "upper_mark_eV": -2.6}, "H 1s": {"electrons_per_atom": 0.5, "centre_eV": -5.2, "lower_mark_eV": -8.9, "upper_mark_eV": -1.6}, "U 6d": {"electrons_per_atom": 1.7, "centre_eV": -3.09, "lower_mark_eV": -6.1, "upper_mark_eV": -1.7}, "U 5f": {"electrons_per_atom": 2.6, "centre_eV": -1.32, "lower_mark_eV": -3.6, "upper_mark_eV": -0.1}, "C 2p": {"electrons_per_atom": 3.1, "centre_eV": -3.16, "lower_mark_eV": -6.6, "upper_mark_eV": -1.4}, "O 2p": {"electrons_per_atom": 4.8, "centre_eV": -2.41, "lower_mark_eV": -6.8, "upper_mark_eV": -0.5}, "Se 4p": {"electrons_per_atom": 1.4, "centre_eV": -5.2, "lower_mark_eV": -6.2, "upper_mark_eV": -3.2}}, "shares_within_0.3_eV_of_the_valence_band_top_percent": {"O 2p": 80, "U 5f": 13, "N 2p": 1, "C 2p": 1, "the rest": 4}, "shares_within_0.3_eV_of_the_conduction_band_bottom_percent": {"U 5f": 94, "O 2p": 4, "U 6d": 1, "the rest": 1}, "shares_of_the_highest_filled_state_percent": {"O 2p": 79, "U 5f": 15, "the rest": 5}, "shares_of_the_lowest_empty_state_percent": {"U 5f": 95, "O 2p": 2, "the rest": 2}}, "ground_state": {"method": "r²SCAN+rVV10", "program": "our DFT code", "energy_above_hull_meV_per_atom": 280, "magnetic_order": "none"}, "notes_on_the_results": {"notes": ["The remaining notes are on the crystal's structure and ground state.", "The crystal's relaxation moved far from the starting structure.", "Its volume ends 7% smaller and its cell's a ends 6% shorter than in the measured structure from which it began. The calculation leaves out thermal and zero-point expansion.", "The ground state's band edges weren't searched for again with spin–orbit coupling, so its gap with that may be too wide."]}, "run_times": {"this_property": ["Our DFT code, r²SCAN+rVV10 single point with density of states (62 atoms, 48 k-points, 320-point k-mesh for the density of states): 3.8 min on 16 vCPUs (AMD EPYC)."]}}